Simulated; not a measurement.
{"formula": "CsHSO4", "space_group": "P2_1/m", "property": "band gap", "method": {"name": "HSE06, without phonons or spin–orbit coupling, but for the values that name the coupling", "program": "dft"}, "notes": ["The remaining notes are on the crystal's structure and ground state.", "A real form can lie above another if it is made at high pressure or temperature. DFT can also misrank two forms, as r²SCAN puts rutile above anatase, and hcp Co above bcc."], "caution": "The crystal's structure or ground state is in some doubt; see the notes after the results.", "values": {"band_gap_eV": 7.58, "gap_type": "direct", "valence_top_at": "Γ", "conduction_bottom_at": "Γ", "least_direct_gap_eV": 7.58, "band_gap_with_spin_orbit_eV": 7.58}, "structure": {"cell": {"a": 5.513, "b": 5.812, "c": 7.211, "beta": 101.35}, "sites": [["Cs", "2e", 0.4881, 0.25, 0.286], ["H", "2a", 0, 0, 0], ["S", "2e", 0.0462, 0.25, 0.7615], ["O", "2e", 0.183, 0.25, 0.61], ["O", "2e", 0.7781, 0.25, 0.7048], ["O", "4f", 0.1269, 0.0406, 0.8862]], "relaxed_in": "r²SCAN", "starting_structure": "a calculated one from the Materials Project"}, "ground_state": {"method": "r²SCAN", "program": "dft", "energy_above_hull_meV_per_atom": 11, "band_gap_eV": 6.49, "magnetic_order": "none"}, "notes_on_the_results": {"notes": ["Spin–orbit coupling doesn't change the gap in r²SCAN on this structure, and so is taken not to change HSE06's.", "The remaining notes are on the crystal's structure and ground state.", "The crystal lies 11 meV per atom above another structure of this formula, one from the Materials Project in space group P2_1/c."], "on_the_method": {"known_error": "In our tests on 19 crystals other than halides to which it gave over 6 eV, HSE06 missed the measured gap, mostly an edge of absorption, by 0.65 eV on average, and was usually too narrow."}}, "run_times": {"this_property": ["HSE06 single point with band energies (14 atoms, 24 k-points, bands at 4 k-points): 11 s on 16 vCPUs (AMD EPYC).", "r²SCAN+SOC single point with band energies (14 atoms, 40 k-points, with a search for the band edges over many further k-points): 13 s on 16 vCPUs (AMD EPYC).", "Together these used 6.4 vCPU-minutes.", "Of these, the runs added for a study of the band edges with spin–orbit coupling (methods run: r²SCAN+SOC) used 3.5 vCPU-minutes.", "A calculation may also rest on runs that weren't added for it."]}}